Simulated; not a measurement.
{"material": "amorphous SiO₂/largely crystalline HfO₂ with an oxide layer of 75% V and 25% Sn", "family": "dipole layers between amorphous silica and largely crystalline hafnia", "design": {"dopant": "Sn", "codopant": "V", "share": 75}, "added_cations_1e14_per_cm2": {"Sn": 1.81, "V": 5.44}, "method": "Learned potentials made this structure. NEP89 quenched the two films, and PET-MAD relaxed them, and then, with every mass set to 25 u, melted the middle of the stack at 5000 K, held it at 3200 K for 4.5 ps, cooled it to 1400 K in 9 ps and then to 100 K, and relaxed it. r²SCAN at 500 eV (PAW, Γ point, dipole correction) then relaxed it for up to 12 steps, towards 0.12 eV/Å. Atoms tagged 0 stayed where the potentials put them, and those tagged 2 moved as one body. The undoped stacks' and crystalline oxides' values were calculated beforehand in the DFT code, with the same PAW files. A threshold shift is the vacuum step of a blank, which is the same stack with a layer of HfO₂, less this stack's.", "check_against_measurements": "This method missed its check: for six elements, differences between mean shifts were 0.32 V off, where 0.25 was allowed and predicting no change gives 0.44. That supports a large change's direction, and not its size. The other quantities are unchecked. No measured shift was compared for Sn. No measured shift was compared for V.", "limits": "There is no silicon channel, gate metal or fixed charge, and the layer was put at the interface by hand. The potentials have no explicit long-range electrostatics. PET-MAD's energies favour large dipoles more than r²SCAN's do, so it probably exaggerates differences between layers. The slab's free faces can set its gap. The melt's height is fixed by an assumed volume for each oxide, which the added thickness mostly repeats.", "note": "This is one small glass. Its step scatters from glass to glass by 0.6 to 1.2 V, depending on the layer, so only the mean of many is a prediction. A state's shares are as the DFT code divides it among the atoms, and another division would give other shares.", "zero_of_the_shifts": "The blank only adds HfO₂ to HfO₂, which should shift nothing, yet its vacuum step lies 0.26 ± 0.05 V from that of the stack with no layer, for an unknown cause. So the zero of these shifts is unsure by about that much, and those from the blank were mostly more negative than the measured ones. This layer's mean shift is negative from the blank and positive from the stack with no layer, so the calculation doesn't show which way it moves a threshold.", "threshold_shift_of_all_cells_V": {"mean": -0.144, "standard_error": 0.078, "cells": 119, "mean_from_the_stack_with_no_layer": 0.134}, "r2SCAN": {"vacuum_step_hafnia_less_silica_eV": -1.444, "slab_gap_eV": 2.395, "highest_filled_state_shares": {"O": 0.95, "Si": 0.0, "Hf": 0.04, "Sn": 0.0, "V": 0.0}, "lowest_empty_state_shares": {"O": 0.27, "Si": 0.0, "Hf": 0.03, "Sn": 0.0, "V": 0.7}, "threshold_shift_V": 0.897, "largest_force_left_eV_per_angstrom": 0.226, "dopants": {"Sn": {"effective_coordination_number": 4.36, "oxygen_bond_angstrom": 1.961, "share_of_its_oxygens_on_Si": 0.38, "share_of_its_oxygens_on_Hf": 0.12}, "V": {"effective_coordination_number": 3.69, "oxygen_bond_angstrom": 1.707, "share_of_its_oxygens_on_Si": 0.09, "share_of_its_oxygens_on_Hf": 0.57}}, "Si_O_Si_bridges": 45, "oxygens_on_one_Si": 6, "O_O_bonds": 0}, "structure_from_the_learned_potentials": {"cell_angstrom": [10.5, 10.5, 30.0], "elements": "O O Si Si O O O O O Si O O O Si Si Si O O Si O Si O O Si O Si O Si O O O O O O O Si Si O Si O Si Si Si O O O Si Si O Si O O O O Si O O Si O O O O O O Si O O O O O Si O Hf O O O O Hf Hf Hf O O O O O Hf O Hf O Hf O O O O Hf Hf O O Hf O O O Hf Hf Hf O O O O Hf O O Hf O O Hf Hf O O O O O O O O Hf O Hf O O O O Hf O O O Hf Hf O Hf O O Hf O O O Sn O O V O O O O O O O O O V O V V O Sn O V V O O O", "tags": "010111000101001111101011001110110110000000100001010000011011101101010011221212221111212121112222121211121222112221121122122111121112122122211212111111111111111111111111111", "positions_angstrom": [[4.548, 9.423, 6.294], [9.815, 3.498, 9.358], [1.286, 8.733, 8.903], [0.6, 2.592, 9.769], [8.726, 4.201, 17.31], [3.565, 0.184, 10.085], [8.358, 1.677, 8.464], [8.595, 7.397, 7.757], [8.01, 4.345, 7.569], [4.285, 6.237, 10.258], [7.079, 8.586, 5.804], [0.318, 1.677, 11.077], [4.397, 6.359, 8.681], [4.321, 5.8, 7.184], [5.53, 8.24, 12.021], [2.889, 9.833, 11.28], [8.839, 8.734, 9.922], [8.149, 5.101, 12.267], [9.328, 5.94, 11.571], [0.946, 1.65, 8.446], [9.363, 7.378, 9.158], [2.76, 8.645, 8.215], [5.94, 1.299, 9.695], [4.257, 3.776, 11.87], [8.089, 6.135, 5.578], [7.242, 4.876, 6.224], [7.032, 8.947, 11.911], [4.328, 1.541, 9.723], [4.158, 9.187, 12.13], [6.336, 0.711, 5.322], [5.212, 7.494, 10.628], [2.697, 6.195, 10.666], [6.229, 2.314, 7.361], [5.54, 7.081, 13.166], [2.799, 4.292, 12.382], [0.662, 1.818, 6.835], [0.393, 9.435, 6.228], [3.767, 2.085, 8.296], [6.037, 2.273, 5.764], [2.039, 2.406, 6.259], [8.977, 3.139, 8.033], [6.831, 1.205, 8.362], [0.358, 0.57, 12.272], [0.237, 0.528, 5.929], [6.647, 10.227, 7.741], [4.456, 2.57, 5.623], [3.451, 2.866, 6.878], [8.652, 8.841, 11.54], [1.895, 8.942, 5.786], [1.811, 4.93, 11.23], [9.952, 2.892, 6.75], [6.951, 3.549, 5.252], [3.434, 4.455, 7.16], [9.718, 8.455, 5.635], [8.378, 7.651, 6.17], [4.044, 2.462, 10.994], [1.703, 3.74, 10.102], [3.227, 8.516, 6.641], [9.574, 10.078, 12.06], [0.341, 5.329, 11.756], [1.915, 0.057, 12.365], [3.613, 6.975, 6.314], [5.293, 3.468, 13.055], [4.943, 4.902, 10.915], [6.135, 9.835, 6.243], [8.947, 6.063, 9.988], [0.512, 7.299, 9.079], [9.369, 7.492, 12.093], [0.296, 9.447, 7.841], [5.799, 5.492, 6.618], [6.019, 2.963, 14.412], [1.67, 9.107, 10.431], [1.469, 0.181, 23.218], [5.304, 8.935, 22.739], [7.272, 5.353, 19.415], [0.101, 0.185, 24.691], [1.206, 7.352, 21.079], [9.306, 1.931, 24.318], [1.468, 7.181, 23.217], [9.306, 8.929, 24.321], [4.907, 6.058, 18.645], [4.957, 2.558, 15.523], [3.861, 0.167, 20.888], [9.163, 0.314, 20.876], [5.349, 7.184, 24.697], [7.823, 7.378, 19.217], [8.161, 0.181, 24.747], [5.383, 5.406, 20.543], [2.581, 1.931, 22.935], [0.024, 5.586, 20.638], [3.931, 3.901, 20.404], [9.042, 1.112, 16.155], [0.102, 7.184, 24.692], [8.161, 3.682, 24.745], [4.053, 8.93, 24.322], [6.718, 7.181, 23.223], [4.846, 5.75, 15.818], [0.054, 5.437, 22.734], [2.351, 0.181, 19.485], [7.829, 1.931, 22.935], [3.95, 0.324, 17.066], [6.486, 0.368, 16.905], [4.793, 2.174, 17.429], [1.469, 3.681, 23.218], [5.042, 8.917, 20.665], [8.16, 7.18, 24.748], [5.349, 0.183, 24.696], [7.83, 5.432, 22.934], [0.955, 1.812, 19.168], [4.899, 2.054, 20.692], [7.832, 8.93, 22.935], [5.35, 3.683, 24.697], [4.053, 5.43, 24.323], [6.993, 4.187, 14.802], [1.142, 3.603, 21.077], [4.054, 1.93, 24.324], [7.614, 0.233, 19.502], [6.467, 7.28, 20.979], [0.054, 8.935, 22.735], [5.303, 5.436, 22.74], [3.936, 7.188, 20.759], [0.101, 3.682, 24.69], [2.908, 3.682, 24.745], [6.309, 9.025, 18.974], [1.207, 0.114, 21.113], [10.104, 2.12, 20.608], [6.348, 3.579, 21.082], [6.718, 0.18, 23.224], [6.487, 0.064, 21.15], [9.286, 3.992, 20.23], [8.236, 7.003, 14.318], [2.909, 0.181, 24.746], [2.514, 7.342, 19.318], [0.054, 1.936, 22.733], [2.582, 8.931, 22.931], [8.44, 2.058, 19.134], [9.305, 5.431, 24.32], [6.717, 3.682, 23.223], [5.302, 1.936, 22.739], [2.189, 3.54, 19.17], [1.225, 8.976, 19.103], [2.908, 7.181, 24.745], [10.292, 8.998, 20.621], [2.581, 5.431, 22.933], [8.877, 9.148, 19.09], [1.782, 5.486, 19.56], [6.937, 5.787, 13.684], [7.821, 9.538, 14.988], [7.866, 7.364, 17.252], [10.197, 5.218, 17.296], [5.828, 1.319, 19.091], [0.924, 4.116, 17.531], [6.416, 3.398, 17.985], [10.467, 9.218, 15.62], [6.934, 1.586, 14.234], [1.27, 0.968, 16.36], [9.932, 6.224, 18.659], [10.353, 6.232, 15.969], [3.587, 3.898, 17.56], [7.521, 0.544, 15.524], [2.684, 6.708, 17.35], [5.039, 9.56, 17.502], [7.853, 3.794, 18.736], [9.191, 7.214, 20.789], [9.026, 7.854, 15.792], [3.785, 9.053, 18.903], [0.08, 0.451, 15.453], [4.032, 5.632, 17.19], [0.156, 1.114, 13.803], [3.439, 1.893, 19.066], [4.996, 8.486, 16.375]]}, "structure_after_r2SCAN": {"cell_angstrom": [10.5, 10.5, 30.0], "elements": "O O Si Si O O O O O Si O O O Si Si Si O O Si O Si O O Si O Si O Si O O O O O O O Si Si O Si O Si Si Si O O O Si Si O Si O O O O Si O O Si O O O O O O Si O O O O O Si O Hf O O O O Hf Hf Hf O O O O O Hf O Hf O Hf O O O O Hf Hf O O Hf O O O Hf Hf Hf O O O O Hf O O Hf O O Hf Hf O O O O O O O O Hf O Hf O O O O Hf O O O Hf Hf O Hf O O Hf O O O Sn O O V O O O O O O O O O V O V V O Sn O V V O O O", "tags": "010111000101001111101011001110110110000000100001010000011011101101010011221212221111212121112222121211121222112221121122122111121112122122211212111111111111111111111111111", "positions_angstrom": [[4.548, 9.423, 6.294], [9.808, 3.539, 9.342], [1.286, 8.733, 8.903], [0.622, 2.662, 9.73], [8.413, 5.558, 18.128], [3.334, 0.618, 10.3], [8.358, 1.677, 8.464], [8.595, 7.397, 7.757], [8.01, 4.345, 7.569], [4.262, 6.439, 10.263], [7.079, 8.586, 5.804], [0.347, 1.817, 11.072], [4.397, 6.359, 8.681], [4.321, 5.8, 7.184], [5.464, 8.564, 11.903], [2.752, 10.041, 11.334], [8.901, 8.83, 9.886], [8.28, 5.385, 12.586], [9.343, 6.146, 11.644], [0.946, 1.65, 8.446], [9.358, 7.432, 9.158], [2.76, 8.645, 8.215], [5.904, 1.271, 9.684], [4.273, 4.062, 11.994], [8.089, 6.135, 5.578], [7.242, 4.876, 6.224], [6.97, 9.245, 11.718], [4.345, 1.744, 9.784], [4.085, 9.455, 12.105], [6.336, 0.711, 5.322], [5.07, 7.801, 10.534], [2.663, 6.332, 10.599], [6.229, 2.314, 7.361], [5.601, 7.482, 13.097], [2.721, 4.424, 12.328], [0.662, 1.818, 6.835], [0.393, 9.435, 6.228], [3.767, 2.085, 8.296], [6.037, 2.273, 5.764], [2.039, 2.406, 6.259], [8.977, 3.139, 8.033], [6.831, 1.205, 8.362], [0.242, 0.768, 12.303], [0.237, 0.528, 5.929], [6.647, 10.227, 7.741], [4.456, 2.57, 5.623], [3.451, 2.866, 6.878], [8.592, 9.061, 11.47], [1.895, 8.942, 5.786], [1.788, 5.065, 11.154], [9.952, 2.892, 6.75], [6.951, 3.549, 5.252], [3.434, 4.455, 7.16], [9.718, 8.455, 5.635], [8.378, 7.651, 6.17], [4.35, 2.846, 10.948], [1.686, 3.859, 10.039], [3.227, 8.516, 6.641], [9.464, 10.302, 12.016], [0.351, 5.542, 11.729], [1.723, 0.102, 12.462], [3.613, 6.975, 6.314], [5.021, 3.784, 13.384], [4.966, 5.292, 11.177], [6.135, 9.835, 6.243], [8.879, 6.193, 10.086], [0.512, 7.299, 9.079], [9.204, 7.706, 12.162], [0.296, 9.447, 7.841], [5.799, 5.492, 6.618], [5.682, 3.886, 14.855], [1.666, 9.22, 10.401], [1.188, 1.648, 23.911], [5.023, 10.402, 23.432], [6.99, 6.835, 20.143], [-0.18, 1.652, 25.384], [0.944, 8.793, 21.761], [9.025, 3.398, 25.012], [1.188, 8.648, 23.91], [9.025, 10.396, 25.014], [4.536, 7.513, 19.404], [4.7, 3.937, 16.118], [3.601, 1.64, 21.623], [8.904, 1.729, 21.542], [5.068, 8.651, 25.39], [7.602, 8.815, 19.842], [7.88, 1.648, 25.44], [5.125, 6.854, 21.258], [2.3, 3.398, 23.628], [-0.201, 7.029, 21.32], [3.705, 5.279, 21.117], [9.05, 2.086, 16.291], [-0.179, 8.651, 25.385], [7.88, 5.148, 25.438], [3.772, 10.396, 25.015], [6.437, 8.648, 23.916], [4.631, 7.174, 16.574], [-0.227, 6.904, 23.427], [2.107, 1.627, 20.24], [7.548, 3.398, 23.628], [4.001, 1.777, 17.575], [6.716, 1.461, 17.764], [4.534, 3.71, 18.057], [1.188, 5.148, 23.911], [4.806, 10.358, 21.376], [7.879, 8.647, 25.441], [5.068, 1.65, 25.389], [7.549, 6.899, 23.627], [0.718, 3.233, 19.894], [4.724, 3.425, 21.332], [7.551, 10.397, 23.628], [5.069, 5.15, 25.39], [3.772, 6.897, 25.016], [6.678, 5.14, 14.972], [0.865, 5.061, 21.764], [3.773, 3.397, 25.017], [7.379, 1.642, 20.115], [6.2, 8.717, 21.708], [-0.226, 10.402, 23.428], [5.022, 6.903, 23.433], [3.66, 8.687, 21.485], [-0.18, 5.149, 25.383], [2.628, 5.149, 25.438], [6.106, 10.374, 19.728], [0.925, 1.576, 21.83], [9.832, 3.543, 21.313], [6.135, 5.013, 21.736], [6.437, 1.647, 23.917], [6.216, 1.595, 21.805], [8.998, 5.443, 20.972], [8.072, 7.99, 14.589], [2.628, 1.648, 25.439], [2.297, 8.789, 19.989], [-0.227, 3.403, 23.426], [2.301, 10.398, 23.624], [8.162, 3.495, 19.874], [9.024, 6.898, 25.013], [6.436, 5.148, 23.916], [5.022, 3.403, 23.432], [1.968, 4.963, 19.911], [1.014, 10.434, 19.82], [2.627, 8.648, 25.438], [10.037, 10.434, 21.305], [2.3, 6.898, 23.626], [8.668, 10.563, 19.734], [1.587, 6.927, 20.259], [7.175, 6.533, 13.756], [7.491, 10.489, 15.596], [7.684, 8.625, 17.877], [9.917, 6.516, 18.012], [5.559, 2.64, 19.654], [0.647, 5.444, 18.297], [6.072, 4.861, 18.808], [10.206, 10.068, 15.981], [6.56, 2.49, 15.038], [1.283, 1.732, 16.172], [9.761, 7.625, 19.306], [9.994, 7.298, 16.531], [3.283, 5.356, 18.225], [7.423, 1.528, 16.182], [2.414, 8.203, 18.001], [4.928, 11.014, 18.239], [7.541, 5.23, 19.571], [8.94, 8.638, 21.43], [8.634, 8.834, 16.205], [3.584, 10.571, 19.585], [-0.047, 1.205, 15.509], [3.741, 7.093, 17.885], [-0.054, 1.46, 13.746], [3.206, 3.295, 19.68], [4.879, 9.848, 17.199]]}, "run_times": ["melt and quench of 2 cells with the learned potential PET-MAD, 64 runs (171 atoms): 2,137 to 6,844 s each on 4 vCPUs (AMD EPYC, Intel Xeon).", "r²SCAN relaxation, 128 runs (171 atoms): 112 to 1,856 s each on 16 vCPUs (AMD EPYC, Intel Xeon).", "HSE06 single point, 4 runs (171 atoms): 634 to 1,281 s each on 16 vCPUs (AMD EPYC, Intel Xeon)."]}